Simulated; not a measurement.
{"formula": "KYbSiS4", "space_group": "P2_1", "property": "relaxed structure and ground state", "method": {"name": "vdW-DF-cx", "program": "VASP 6.6.1", "in_general": "The crystal is relaxed with density functional theory in VASP, a plane-wave PAW code, using vdW-DF-cx, a nonlocal van der Waals functional, with spin. DFT starts from a learned potential's guess (PET-MAD or PET-OMat) where that lies near the starting structure, and from the starting structure too where the guess goes far. A few collinear magnetic orders are tried wherever a moment survives, and the relaxation keeps the starting symmetry unless such an order lowers it. All this is at 0 K, for perfectly ordered crystals, without zero-point energy, spin–orbit coupling or a Hubbard U. VASP gives the energies, forces and stresses, and our own optimiser moves the atoms and the cell, with the stress corrected for the finite cutoff.", "caveats": ["The ground state's runs didn't search the filling of the open d or f shell, so a state of lower energy, perhaps with a gap, may have been missed."]}, "notes": ["Yb's 4f electrons are in the valence. Functionals often place such levels poorly, and we haven't tested vdW-DF-cx on them."], "values": {"volume_Å3_per_atom": 23.75, "density_g_per_cm3": 3.68, "formation_energy_eV_per_atom": -1.328, "band_gap_eV": 0.0, "magnetic_order": "ferromagnetic", "net_spin_moment_μB_per_formula_unit": 0.88, "largest_atomic_spin_moment_μB": 0.54}, "structure": {"cell": {"a": 6.368, "b": 6.398, "c": 8.6, "beta": 108.39}, "sites": [["K", "2a", 0.2317, 0, 0.4361], ["Yb", "2a", 0.2679, 0.971, 0.9474], ["Si", "2a", 0.2797, 0.5135, 0.1769], ["S", "2a", 0.0755, 0.5628, 0.9311], ["S", "2a", 0.0871, 0.5147, 0.3357], ["S", "2a", 0.4705, 0.2507, 0.7762], ["S", "2a", 0.4856, 0.242, 0.2078]], "relaxed_in": "vdW-DF-cx", "starting_structure": "a measured one from the Crystallography Open Database", "before_relaxation": {"space_group": "P2_1", "cell": {"a": 6.316, "b": 6.557, "c": 8.571, "beta": 108.09}, "sites": [["K", "2a", 0.2301, 0, 0.4358], ["Yb", "2a", 0.2693, 0.9786, 0.9505], ["Si", "2a", 0.2821, 0.5157, 0.174], ["S", "2a", 0.0746, 0.5715, 0.931], ["S", "2a", 0.0833, 0.5148, 0.3298], ["S", "2a", 0.4751, 0.2507, 0.7815], ["S", "2a", 0.4825, 0.2515, 0.2002]]}}, "measured": ["Measured at 298 K: a = 6.316 Å, b = 6.557 Å, c = 8.571 Å and β = 108.09° (Zeitschrift für Kristallographie - New Crystal Structures 220, 293, 2005; COD 8102900). The relaxed volume is 1.5% smaller. In the measured cell, the relaxed fractional coordinates put every atom within 0.08 Å of its measured place."], "notes_on_the_results": {"notes": ["Relaxed KYbSiS₄: space group P2_1, 14 atoms in the primitive cell, 23.75 Å³ per atom, 3.68 g/cm³", "Neighbours: K has 8 S at 3.17 to 3.45 Å. Yb has 7 S at 2.76 to 2.87 Å. Si has 4 S (1 at 2.10, 1 at 2.13 and 2 at 2.14 Å) [SiS₄ tetrahedron, angles 99 to 115°]. S1 has 1 Si at 2.13 Å, 2 Yb at 2.77 and 2.87 Å and 1 K at 3.17 Å. S2 has 1 Si at 2.10 Å, 1 Yb at 2.76 Å and 3 K (1 at 3.24, 1 at 3.28 and 1 at 3.45 Å). S3 and S4 have 1 Si at 2.14 Å, 2 Yb at 2.78 to 2.87 Å and 2 K at 3.26 to 3.44 Å. The shortest Yb–Si distance is 3.32 Å and K–Si 3.77 Å.", "DFT ends in this structure both from the starting structure and from a learned potential's guess.", "Formation energy: −1.328 eV per atom, from bcc K (space group Im-3m), fcc Yb (space group Fm-3m), Si (space group Fd-3m) and orthorhombic S₈ (space group Fddd).", "Magnetism: undecided, since the lowest states are too close to rank with confidence. One has opposed spins and no net moment, and the results here are for another, which is ferromagnetic, with a net moment of 0.88 μB per formula unit (μ₀M = 0.061 T). The moments within atomic spheres, whose radii are about 0.4 of each atom's shortest bond and so grow with it, are Yb 0.54, S1 0.04, S3 0.06, S4 0.06 μB.", "This is the lowest state found from 11 collinear starts. On the structure relaxed from parallel spins, rougher runs with fewer k-points give the states these energies in meV per Yb, by the share of Yb–Yb pairs that are opposed: parallel, 0; none at 4.25 Å, none at 4.96 Å and all at 8.03 Å, +1.0; half at 4.25 Å, half at 4.96 Å and half at 8.03 Å, +1.2; all at 4.25 Å, all at 4.96 Å and all at 8.03 Å, +2.2. The list leaves out further states, from +3.1 up.", "Band gap (vdW-DF-cx): none, so it is a metal. The density of states at the Fermi level, averaged over about 0.1 eV, is 1.10 per eV per atom. Its spin polarisation is 77%, in favour of the minority spin. It isn't a half-metal: the majority spin has a gap of 3.03 eV, but the Fermi level lies 0.07 eV below it."]}, "run_times": {"this_calculation": ["VASP, vdW-DF-cx single point, 10 runs (14 atoms): from 1.8 min (72 k-points, light settings) to 9.8 min (150 k-points, spin-polarised) on 16 vCPUs, summing to 52 min.", "VASP, vdW-DF-cx single point, 9 runs (28 atoms, spin-polarised): from 7.2 min (40 k-points, light settings) to 71 min (80 k-points) on 32 vCPUs, summing to 2.6 h.", "The learned potential PET-OMat, finite-difference Hessian to precondition DFT's relaxation, 5 runs: from 9 s (14 atoms) to 15 s (28 atoms) on 4 vCPUs, summing to 61 s.", "VASP, vdW-DF-cx relaxation, 4 runs (14 atoms, spin-polarised): from 26 min (24 k-points, 7 steps) to 3.4 h (60 k-points, 13 steps) on 16 vCPUs, summing to 4.8 h.", "VASP, vdW-DF-cx relaxation (28 atoms, 40 k-points, spin-polarised, 3 steps): 2.6 h on 32 vCPUs (AMD EPYC).", "VASP, vdW-DF-cx single point with band energies (14 atoms, 160 k-points, bands at 173 k-points, spin-polarised): 33 min on 16 vCPUs (AMD EPYC).", "Together these used 267 vCPU-hours."]}}